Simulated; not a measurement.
{"formula": "Nb6RhPt5", "space_group": "Immm", "property": "optical response and colour of a metal", "method": {"name": "r²SCAN", "program": "dft", "known_error": "In our tests on 21 metals, its reflectance near 633 nm missed the measured one by 4 percentage points in the median, but by 19 to 28 in copper, TiN and AuAl₂, and in an earlier test by 38 in VN."}, "notes": ["The spectrum is that of independent particles, without local fields or spin–orbit coupling. The free electrons' damping isn't calculated, but taken as 0.1 eV. The transitions between bands are smeared by 0.1 eV, and their lifetimes, which would smooth peaks and dips, are left out.", "A reflectance is a flat surface's at normal incidence, and the colour is that of its mirror reflection in daylight. They and ε are means over polarisations. The film is free-standing and has that mean ε, and the sunlight is AM1.5G. The sphere is far smaller than the wavelength, and a value for a range is a mean over photon energy.", "The lowest plasmon is taken as the first energy at which ε₁ rises through zero with an ε₂ under 2, or under 5 if that zero is sharp. The strongest peak of energy loss can lie far higher. Over 8 eV ε₁ often grazes zero, so the plasmon can be many eV wide, and another zero could have counted. Its energy hasn't been tested against measurement."], "values": {"unscreened_plasma_energy_of_free_electrons_eV": 6.31, "least_unscreened_plasma_energy_over_polarisations_eV": 6.14, "polarisation_of_plasmon_and_onset": "none, as they are those of the mean ε", "lowest_plasmon_eV": 13.4, "interband_onset_eV": null, "reflectance_percent": {"450 nm": 57, "550 nm": 64, "633 nm": 64, "650 nm": 64}, "permittivity_at_633_nm": {"ε1": -7.6, "ε2": 36}, "interband_ε2": {"0.5 eV": 24, "0.75 eV": 21, "1 eV": 25, "1.25 eV": 32, "1.5 eV": 40, "2 eV": 34, "3 eV": 17, "5 eV": 14}, "plasmonic_quality_−ε1/ε2_at_633_nm": 0.21, "colour_CIELAB": {"L*": 84, "a*": -1, "b*": 5, "C*": 5}, "sunlight_absorbed_by_an_opaque_piece_percent": 36, "daylight_through_a_10_nm_film_percent": 14, "width_of_hyperbolic_range_eV": 0.0, "absorption_of_a_small_sphere_in_water_um2_per_um3": {"400 to 700 nm": 12, "700 to 1350 nm": 4.2}, "mean_interband_ε2_from_800_to_2500_nm": 28}, "structure": {"cell": {"a": 3.969, "b": 8.15, "c": 11.906}, "sites": [["Nb", "4g", 0, 0.2462, 0], ["Nb", "8l", 0, 0.2519, 0.3342], ["Rh", "2b", 0, 0.5, 0.5], ["Pt", "2c", 0.5, 0.5, 0], ["Pt", "4i", 0, 0, 0.1673], ["Pt", "4j", 0.5, 0, 0.3341]], "relaxed_in": "r²SCAN", "starting_structure": "a calculated one from the Alexandria database"}, "ground_state": {"method": "r²SCAN", "program": "dft", "energy_above_hull_meV_per_atom": 0, "magnetic_order": "none"}, "notes_on_the_results": {"notes": ["The free electrons' plasma energy is 6.31 eV (6.4 along a, 6.4 along b and 6.1 along c). The mean ε₁ first rises through zero at 1.11 eV, but with an ε₂ of 30 that is too damped to count as a plasmon. The lowest zero that is sharp, or has little loss, is the plasmon at 13.40 eV.", "Up to 8 eV, the mean ε₂ of the transitions between bands has a local peak of 42 at 1.7 eV. It is already over 1 at 0.3 eV, the lowest energy that is looked at, so no onset is given. A clear window, in which it stays under 1 just above the plasmon, is looked for only where the plasmon lies under 5 eV.", "At 633 nm, by axis, ε is −12 + 44i along a, 0.91 + 19i along b and −12 + 44i along c. Depending on the polarisation, it reflects 70% along a, 52% along b and 70% along c, a contrast of 18 points.", "The absorption of a small sphere of it in water has no strong, clear peak between 0.5 and 5 eV, but rises to 37 μm² per μm³ by 5 eV. The sphere's plasmon needs ε₁ near −3.5 and a small ε₂.", "From 1.79 eV to 5.10 eV, ε₁ is negative for one polarisation and positive for another, and that is the widest of several such stretches. But to count as hyperbolic it has to be larger in size than ε₂ in both, and no such range is 0.05 eV wide. Within that stretch it comes nearest at 4.23 eV, where ε is −5.2 + 14i along a, 5.0 + 13i along b and −5.4 + 14i along c."]}, "run_times": {"this_property": ["r²SCAN single point with independent-particle optics (12 atoms, 324 k-points, 162-point k-mesh for the optics, 213 bands, k·p interpolation between the k-points): 3.6 min on 4 vCPUs (AMD EPYC)."]}}